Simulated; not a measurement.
{"formula": "K2MnNb6Cl18", "space_group": "R-3", "property": "relaxed structure and formation energy", "method": {"name": "r²SCAN+U (U = 1.7 eV on Mn)", "program": "dft", "known_error": "On oxides and halides with a U in our tests, it missed measured formation enthalpies by 0.03 eV per atom and volumes by 1% on average. Its competing phases and elements may have used one too. Put on one zero, their energies agreed within 0.13 meV per atom in nine of ten, but about one magnetic run in fifty ended in another state."}, "notes": ["A learned potential took the relaxation's first steps, and DFT finished it. No distortion of lower symmetry was looked for, except any that an order of spins or orbitals brings, so the crystal may be unstable against one.", "The hull is built from a list of measured and predicted phases of these elements, in the same method. Most of those were relaxed by a learned potential and then loosely by DFT, which in a few left the potential's cell as it was.", "The energies of the metals with a U, and of O₂, F₂ and Cl₂, each have a shift that is fitted to measured formation enthalpies.", "A label such as Cl1 counts that element's sites, in the structure's order.", "The formation energy is relative to bcc K, Mn's fitted energy, bcc Nb and Cl₂'s fitted energy.", "Our list of phases has no other structure of this formula, so none was compared.", "In our tests on five chlorides and bromides, the gap in r²SCAN with a U was up to 1.5 eV too narrow.", "r²SCAN+U can choose the wrong magnetic order, or give one to a crystal that really has none."], "caution": "Some of these results are doubtful; see the notes after them.", "structure": {"cell": {"a": 9.226, "c": 25.384}, "sites": [["K", "6c", 0, 0, 0.2775], ["Mn", "3a", 0, 0, 0], ["Nb", "18f", 0.0426, 0.2007, 0.5469], ["Cl", "18f", 0.0293, 0.2436, 0.9413], ["Cl", "18f", 0.0496, 0.2355, 0.389], ["Cl", "18f", 0.0504, 0.2445, 0.1675]], "relaxed_in": "r²SCAN+U (U = 1.7 eV on Mn)", "before_relaxation": {"source": "a calculated one from the Materials Project", "space_group": "R-3", "cell": {"a": 9.328, "c": 25.626}, "sites": [["K", "6c", 0, 0, 0.2779], ["Mn", "3a", 0, 0, 0], ["Nb", "18f", 0.0423, 0.2, 0.5468], ["Cl", "18f", 0.0274, 0.2419, 0.9416], ["Cl", "18f", 0.0491, 0.2343, 0.3896], ["Cl", "18f", 0.0522, 0.2463, 0.1675]]}}, "values": {"formation_energy_eV_per_atom": -1.665, "energy_above_hull_meV_per_atom": 0, "band_gap_eV": 1.17, "gap_is_direct": true, "least_direct_gap_eV": 1.17, "density_g_per_cm3": 3.54, "volume_Å3_per_atom": 23.1, "magnetic_order": "ferromagnetic", "kind_of_order_is_decided_in_this_method": false, "net_moment_μB_per_formula_unit": 5.0, "dimensions_of_bonding": 3, "is_polar": false, "nearest_neighbours_Å": {"Nb–Cl": 2.46, "Mn–Cl": 2.59, "K–Cl": 3.46}, "neighbours": {"K": "12 Cl at 3.46 to 3.50 Å [KCl₁₂ anticuboctahedron]", "Mn": "6 Cl at 2.59 Å [MnCl₆ octahedron]", "Nb": "5 Cl (3 at 2.46, 1 at 2.47 and 1 at 2.64 Å) and 4 Nb (2 at 2.92 and 2 at 2.93 Å)", "Cl1": "1 Mn at 2.59 Å, 1 Nb at 2.64 Å (Mn–Cl–Nb 135°) and 1 K at 3.49 Å", "Cl2": "2 Nb at 2.46 and 2.47 Å (73° apart) and 2 K at 3.46 and 3.50 Å", "Cl3": "2 Nb at 2.46 Å (73° apart) and 1 K at 3.47 Å"}, "lowest_mixture_of_other_formulas": [{"formula": "K2Nb3Cl9", "space_group": "C2/m", "share_of_atoms": 0.518, "formation_energy_eV_per_atom": -1.763, "structure_is_from": "the Materials Project"}, {"formula": "Nb3Cl7", "space_group": "Cmce", "share_of_atoms": 0.37, "formation_energy_eV_per_atom": -1.528, "structure_is_from": "the Materials Project"}, {"formula": "MnCl2", "space_group": "R-3m", "share_of_atoms": 0.111, "formation_energy_eV_per_atom": -1.637, "structure_is_from": "the Materials Project"}], "energy_above_that_mixture_meV_per_atom": -3}, "notes_on_the_results": {"notes": ["Another state ties with parallel spins, which are shown by convention.", "Through its 6 Cl, Mn shares corners with 6 Nb. Through its 5 Cl, Nb shares corners with 1 Mn and 4 Nb (Nb–Cl–Nb 73°). That count leaves out K.", "The relaxed crystal is itself among the listed phases, one from the Materials Project, and the Materials Project or the COD lists a sample in its space group.", "The magnetic order is undecided, since the lowest states are too close to rank with confidence. The spins lie 9.2 Å or more apart and hardly couple, so they would be paramagnetic at all but the lowest temperatures.", "Occupations of the d shells' natural orbitals, out of 1 for each spin, with U = 1.7 eV on Mn: Mn, majority 1.00 × 3, 0.99 × 2 and minority 0.08 × 2, 0.02 × 3.", "The band gap is direct, at the zone-boundary point k = (0, 0, 1.5). Both edges of the gap belong to the majority spin. Here k is in the reciprocal axes of the conventional cell."]}, "run_times": {"relaxation_and_ground_state": ["The learned potential PET-OMat, first guess at the structure, which DFT may not use (27 atoms): 19 s on 4 vCPUs (Intel Xeon).", "r²SCAN+U single point, 2 runs (27 atoms, 16 k-points, spin-polarised): 19 s (light settings) and 34 s on 4 vCPUs (AMD EPYC).", "r²SCAN+U single point, 6 runs (spin-polarised): from 11 s (27 atoms, 32 k-points, light settings) to 32 s (54 atoms, 16 k-points, light settings) on 16 vCPUs (AMD EPYC), summing to 2.1 min.", "r²SCAN+U relaxation (27 atoms, 16 k-points, spin-polarised, 5 steps): 15 s on 16 vCPUs (AMD EPYC).", "r²SCAN+U single point with band energies, 2 runs (27 atoms, 4×4×4 k-mesh, spin-polarised): 26 s (bands at 3 k-points) and 39 s (bands at 38 k-points) on 16 vCPUs (AMD EPYC).", "Together these used 61 vCPU-minutes."]}}